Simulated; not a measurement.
{"material": "amorphous SiO₂/largely crystalline HfO₂ with an oxide layer of 50% Ba and 50% In, at 3.6×10¹⁴ cations/cm²", "family": "thinner and thicker dipole layers between amorphous silica and largely crystalline hafnia", "design": {"dopant": "Ba", "codopant": "In", "share": 50, "cations": 4}, "added_cations_1e14_per_cm2": {"Ba": 1.81, "In": 1.81}, "method": "Learned potentials made this structure. NEP89 quenched the two films, and PET-MAD relaxed them, and then, with every mass set to 25 u, melted the middle of the stack at 5000 K, held it at 3200 K for 4.5 ps, cooled it to 1400 K in 9 ps and then to 100 K, and relaxed it. r²SCAN at 500 eV (PAW, Γ point, dipole correction) then relaxed it for up to 12 steps, towards 0.12 eV/Å. Atoms tagged 0 stayed where the potentials put them, and those tagged 2 moved as one body. The undoped stacks' and crystalline oxides' values were calculated beforehand in the DFT code, with the same PAW files. A threshold shift is the vacuum step of a blank, which is the same stack with a layer of HfO₂, less this stack's. The blank's layer has as many cations as this one. What HSE06 adds to the blank is taken from a blank with eight. No cell was tested for whether bonds still join the silica to the hafnia.", "check_against_measurements": "At this dose the method failed its check. With La, Al and Y, mean shifts from the blank were 0.165 V off, where predicting no shift gives 0.166, though the three came out in the measured order. From the stack with no layer, which wasn't the check's zero, they were 0.05 V off. The measured values were interpolated or scaled from other doses, and the other elements and quantities are unchecked at this one. No measured shift was compared for Ba. No measured shift was compared for In.", "limits": "There is no silicon channel, gate metal or fixed charge, and the layer was put at the interface by hand. The potentials have no explicit long-range electrostatics. PET-MAD's energies favour large dipoles more than r²SCAN's do, so it probably exaggerates differences between layers. The slab's free faces can set its gap. The melt's height is fixed by an assumed volume for each oxide, which the added thickness mostly repeats.", "note": "This is one small glass. Its step scatters from glass to glass by 0.6 to 1.2 V, depending on the layer, so only the mean of many is a prediction. A state's shares are as the DFT code divides it among the atoms, and another division would give other shares.", "zero_of_the_shifts": "The blank only adds HfO₂ to HfO₂, which should shift nothing, yet its vacuum step lies 0.21 ± 0.05 V from that of the stack with no layer, for an unknown cause. So the zero of these shifts is unsure by about that much, and those from the blank were mostly more negative than the measured ones.", "threshold_shift_of_all_cells_V": {"mean": -0.468, "standard_error": 0.082, "cells": 128, "mean_from_the_stack_with_no_layer": -0.255}, "r2SCAN": {"vacuum_step_hafnia_less_silica_eV": -1.108, "slab_gap_eV": 4.048, "highest_filled_state_shares": {"O": 0.96, "Si": 0.0, "Hf": 0.04, "In": 0.0, "Ba": 0.0}, "lowest_empty_state_shares": {"O": 0.56, "Si": 0.05, "Hf": 0.13, "In": 0.24, "Ba": 0.01}, "threshold_shift_V": -0.321, "largest_force_left_eV_per_angstrom": 0.066, "dopants": {"Ba": {"effective_coordination_number": 5.82, "oxygen_bond_angstrom": 2.732, "share_of_its_oxygens_on_Si": 0.36, "share_of_its_oxygens_on_Hf": 0.73}, "In": {"effective_coordination_number": 4.23, "oxygen_bond_angstrom": 2.089, "share_of_its_oxygens_on_Si": 0.67, "share_of_its_oxygens_on_Hf": 0.44}}, "Si_O_Si_bridges": 43, "oxygens_on_one_Si": 10, "O_O_bonds": 0}, "structure_from_the_learned_potentials": {"cell_angstrom": [10.5, 10.5, 28.0], "elements": "O O O O O Si Si O O O O O O O Si O O Si O O O Si Si Si Si O O Si O O O Si O Si O O O O O O O Si O O O Si O Si O O Si Si O O Si O Si O O Si Si O O O Si O Si O O Si O Si O O O O Hf Hf O Hf Hf O O O O O O O O Hf O O Hf Hf O Hf O Hf Hf O O O Hf O Hf Hf O Hf O Hf O O O O Hf O Hf Hf O Hf O Hf O Hf O O O O O O O O O O O O O O O Hf Hf Hf O O O O O In In Ba O O Ba", "tags": "000100001100000111100001011101001111100100100110101111101101001110011110211212212211111222212122211111211222112122121222111211122212112221212112111111111", "positions_angstrom": [[8.595, 2.858, 5.259], [7.49, 2.323, 7.569], [4.572, 2.184, 7.853], [4.881, 6.568, 12.233], [8.938, 7.068, 8.51], [7.246, 3.088, 6.16], [4.482, 1.883, 6.264], [7.182, 4.684, 6.442], [7.965, 2.996, 11.711], [4.829, 0.114, 9.457], [0.291, 10.341, 7.923], [3.583, 8.041, 5.807], [9.866, 8.601, 6.217], [5.073, 6.066, 6.371], [10.054, 2.414, 5.861], [9.926, 4.674, 11.651], [9.438, 3.494, 14.586], [4.794, 1.734, 9.391], [3.601, 2.174, 10.353], [5.875, 2.416, 5.58], [7.478, 7.368, 6.408], [3.532, 6.531, 6.411], [8.811, 2.454, 8.491], [5.714, 8.314, 15.758], [6.568, 6.095, 6.945], [8.825, 3.788, 9.369], [2.437, 10.003, 10.545], [3.046, 3.467, 11.166], [2.935, 6.519, 7.931], [3.26, 4.674, 10.034], [10.207, 0.818, 5.523], [3.209, 9.513, 6.394], [5.825, 9.03, 12.305], [10.088, 8.789, 11.664], [0.73, 9.551, 12.544], [1.553, 3.031, 11.59], [9.045, 1.161, 9.404], [2.65, 5.409, 5.597], [6.499, 6.269, 8.566], [6.158, 2.273, 10.088], [4.184, 0.282, 6.019], [2.167, 3.931, 6.138], [1.073, 5.815, 9.795], [8.343, 9.506, 8.036], [10.048, 2.59, 7.471], [7.668, 6.79, 9.556], [2.843, 0.617, 13.066], [9.527, 10.202, 8.933], [7.801, 5.675, 10.724], [0.786, 3.398, 5.435], [4.554, 8.046, 11.814], [2.32, 9.897, 12.181], [9.983, 9.381, 10.205], [4.291, 8.214, 10.214], [0.624, 5.818, 11.373], [2.064, 4.099, 7.772], [3.631, 9.532, 9.518], [3.235, 8.599, 12.587], [1.741, 9.798, 5.799], [8.56, 4.249, 10.879], [8.673, 8.107, 7.241], [3.147, 9.31, 7.997], [10.366, 7.233, 11.601], [7.259, 8.686, 15.823], [7.258, 9.24, 11.548], [3.262, 2.797, 5.733], [2.335, 5.307, 8.843], [7.306, 8.181, 10.325], [6.016, 1.689, 12.824], [6.858, 1.802, 11.487], [8.636, 8.946, 12.444], [0.245, 10.005, 6.333], [3.91, 2.76, 22.675], [3.919, 3.829, 12.497], [5.256, 6.832, 15.211], [1.468, 2.759, 22.735], [6.032, 2.102, 17.153], [2.617, 4.509, 22.31], [9.117, 8.008, 20.721], [1.277, 0.85, 18.614], [0.029, 6.258, 21.211], [9.158, 9.764, 22.671], [1.31, 2.733, 15.099], [2.776, 6.446, 18.113], [10.257, 7.844, 17.25], [2.196, 8.803, 16.639], [0.934, 2.784, 19.151], [9.157, 2.763, 22.674], [6.716, 2.761, 22.728], [2.616, 1.008, 22.309], [6.397, 1.011, 20.91], [0.491, 6.177, 19.125], [7.863, 4.51, 22.302], [9.678, 5.923, 17.455], [1.468, 9.757, 22.734], [0.031, 2.76, 21.205], [9.12, 1.017, 20.717], [10.048, 2.814, 16.429], [2.991, 3.063, 16.093], [2.75, 1.255, 17.218], [0.799, 4.426, 17.099], [7.72, 2.291, 16.155], [2.616, 8.007, 22.311], [8.117, 6.406, 18.544], [1.895, 4.629, 18.836], [5.279, 6.261, 21.201], [6.393, 4.511, 20.911], [7.864, 8.01, 22.303], [6.194, 4.538, 16.868], [7.708, 4.351, 15.345], [3.869, 1.011, 20.723], [10.418, 1.046, 17.137], [6.717, 6.261, 22.726], [3.91, 9.763, 22.68], [4.498, 5.964, 17.143], [3.868, 8.015, 20.724], [1.459, 8.122, 18.36], [7.866, 1.011, 22.3], [1.145, 1.01, 20.919], [0.032, 9.758, 21.204], [5.45, 5.925, 18.981], [7.053, 4.708, 18.803], [2.708, 9.753, 18.922], [5.279, 2.76, 21.202], [3.628, 4.869, 15.394], [8.76, 4.035, 17.585], [3.515, 3.957, 17.822], [1.143, 4.511, 20.924], [1.47, 6.258, 22.741], [3.912, 6.261, 22.677], [5.624, 0.287, 17.741], [6.718, 9.761, 22.729], [5.004, 8.102, 17.277], [0.164, 9.701, 19.112], [9.114, 4.516, 20.718], [3.866, 4.514, 20.721], [9.158, 6.26, 22.682], [1.546, 5.552, 12.661], [1.145, 8.005, 20.922], [3.771, 9.924, 17.219], [5.278, 9.761, 21.205], [4.692, 5.234, 13.654], [6.111, 2.868, 18.996], [6.395, 8.012, 20.912], [8.822, 6.0, 15.619], [4.766, 9.589, 15.234], [6.483, 4.564, 13.887], [4.698, 0.674, 13.888], [0.689, 3.69, 13.32], [7.944, 9.032, 18.459], [4.668, 2.091, 15.546], [7.424, 0.29, 11.188], [9.664, 8.608, 14.992]]}, "structure_after_r2SCAN": {"cell_angstrom": [10.5, 10.5, 28.0], "elements": "O O O O O Si Si O O O O O O O Si O O Si O O O Si Si Si Si O O Si O O O Si O Si O O O O O O O Si O O O Si O Si O O Si Si O O Si O Si O O Si Si O O O Si O Si O O Si O Si O O O O Hf Hf O Hf Hf O O O O O O O O Hf O O Hf Hf O Hf O Hf Hf O O O Hf O Hf Hf O Hf O Hf O O O O Hf O Hf Hf O Hf O Hf O Hf O O O O O O O O O O O O O O O Hf Hf Hf O O O O O In In Ba O O Ba", "tags": "000100001100000111100001011101001111100100100110101111101101001110011110211212212211111222212122211111211222112122121222111211122212112221212112111111111", "positions_angstrom": [[8.595, 2.858, 5.259], [7.49, 2.323, 7.569], [4.572, 2.184, 7.853], [5.025, 6.524, 12.181], [8.938, 7.068, 8.51], [7.246, 3.088, 6.16], [4.482, 1.883, 6.264], [7.182, 4.684, 6.442], [8.047, 2.947, 11.644], [4.907, 0.068, 9.414], [0.291, 10.341, 7.923], [3.583, 8.041, 5.807], [9.866, 8.601, 6.217], [5.073, 6.066, 6.371], [10.054, 2.414, 5.861], [9.966, 4.651, 11.622], [9.654, 3.185, 14.41], [4.867, 1.69, 9.358], [3.694, 2.129, 10.331], [5.875, 2.416, 5.58], [7.478, 7.368, 6.408], [3.532, 6.531, 6.411], [8.811, 2.454, 8.491], [6.034, 8.074, 15.617], [6.568, 6.095, 6.945], [8.839, 3.811, 9.33], [2.512, 9.972, 10.523], [3.137, 3.446, 11.083], [2.935, 6.519, 7.931], [3.321, 4.664, 9.971], [10.207, 0.818, 5.523], [3.209, 9.513, 6.394], [5.834, 9.038, 12.265], [10.123, 8.788, 11.634], [0.788, 9.544, 12.486], [1.626, 3.035, 11.454], [9.065, 1.166, 9.408], [2.65, 5.409, 5.597], [6.499, 6.269, 8.566], [6.244, 2.235, 10.016], [4.184, 0.282, 6.019], [2.167, 3.931, 6.138], [1.113, 5.828, 9.823], [8.343, 9.506, 8.036], [10.048, 2.59, 7.471], [7.676, 6.77, 9.552], [2.991, 0.494, 13.05], [9.527, 10.202, 8.933], [7.834, 5.663, 10.72], [0.786, 3.398, 5.435], [4.603, 7.976, 11.764], [2.394, 9.825, 12.15], [10.008, 9.341, 10.168], [4.348, 8.169, 10.168], [0.65, 5.795, 11.398], [2.064, 4.099, 7.772], [3.692, 9.502, 9.494], [3.25, 8.469, 12.52], [1.741, 9.798, 5.799], [8.604, 4.239, 10.856], [8.673, 8.107, 7.241], [3.147, 9.31, 7.997], [10.407, 7.225, 11.652], [7.589, 8.393, 15.634], [7.294, 9.218, 11.525], [3.262, 2.797, 5.733], [2.335, 5.307, 8.843], [7.305, 8.154, 10.316], [6.061, 1.672, 12.738], [6.93, 1.774, 11.423], [8.67, 8.925, 12.413], [0.245, 10.005, 6.333], [4.249, 2.477, 22.482], [3.999, 3.811, 12.408], [5.55, 6.603, 15.066], [1.807, 2.476, 22.543], [6.292, 1.858, 16.987], [2.957, 4.226, 22.117], [9.457, 7.726, 20.528], [1.575, 0.569, 18.426], [0.368, 5.975, 21.018], [9.498, 9.481, 22.479], [1.545, 2.489, 14.948], [3.107, 6.147, 17.964], [10.6, 7.52, 17.037], [2.578, 8.464, 16.466], [1.244, 2.498, 18.96], [9.497, 2.48, 22.481], [7.056, 2.478, 22.536], [2.956, 0.726, 22.116], [6.736, 0.728, 20.718], [0.821, 5.892, 18.942], [8.203, 4.227, 22.11], [10.008, 5.612, 17.309], [1.807, 9.474, 22.541], [0.37, 2.478, 21.012], [9.459, 0.734, 20.525], [10.302, 2.516, 16.264], [3.246, 2.824, 15.92], [3.024, 0.974, 17.02], [1.125, 4.129, 16.93], [7.98, 2.032, 15.986], [2.956, 7.724, 22.118], [8.449, 6.124, 18.372], [2.232, 4.337, 18.666], [5.618, 5.978, 21.008], [6.732, 4.228, 20.719], [8.203, 7.727, 22.11], [6.508, 4.277, 16.703], [7.954, 4.076, 15.158], [4.209, 0.728, 20.531], [10.694, 0.772, 16.981], [7.056, 5.978, 22.534], [4.249, 9.48, 22.488], [4.828, 5.712, 17.001], [4.208, 7.732, 20.531], [1.789, 7.827, 18.164], [8.206, 0.728, 22.108], [1.485, 0.727, 20.727], [0.372, 9.475, 21.012], [5.793, 5.653, 18.809], [7.394, 4.424, 18.642], [3.02, 9.47, 18.742], [5.619, 2.478, 21.009], [3.932, 4.635, 15.266], [9.073, 3.735, 17.452], [3.844, 3.646, 17.66], [1.483, 4.228, 20.731], [1.809, 5.975, 22.549], [4.252, 5.978, 22.485], [5.931, 0.035, 17.567], [7.057, 9.478, 22.536], [5.358, 7.852, 17.14], [0.486, 9.404, 18.912], [9.454, 4.234, 20.526], [4.205, 4.232, 20.528], [9.498, 5.977, 22.49], [1.55, 5.524, 12.7], [1.484, 7.722, 20.73], [4.081, 9.668, 17.067], [5.618, 9.479, 21.013], [4.963, 5.108, 13.552], [6.433, 2.592, 18.83], [6.734, 7.729, 20.719], [9.134, 5.663, 15.462], [5.08, 9.338, 15.092], [6.763, 4.424, 13.691], [4.908, 0.418, 13.755], [0.874, 3.56, 13.251], [8.315, 8.772, 18.242], [4.93, 1.861, 15.397], [7.48, 0.253, 11.144], [9.988, 8.004, 14.703]]}, "run_times": ["melt and quench of 2 cells with the learned potential PET-MAD, 64 runs (153 atoms): 2,117 to 4,718 s each on 4 vCPUs (AMD EPYC, Intel Xeon).", "r²SCAN relaxation, 128 runs (153 atoms): 93 to 873 s each on 16 vCPUs (AMD EPYC, Intel Xeon).", "HSE06 single point, 4 runs (153 atoms): 339 to 853 s each on 16 vCPUs (AMD EPYC, Intel Xeon)."]}